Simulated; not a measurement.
{"formula": "Ag2Al2SeS3", "space_group": "C2", "property": "Seebeck coefficient against doping and temperature", "of": {"carriers": "electrons"}, "method": {"name": "Boltzmann equation at a constant relaxation time, on HSE06's bands with spin–orbit coupling, as our own script fitted them to its levels and r²SCAN's", "program": "The DFT code and BoltzTraP2 26.3.1"}, "notes": ["BoltzTraP2 interpolated the bands from 342 k-points that symmetry leaves distinct, and misses further points near the edges by about 1 meV.", "Each mass is that of one parabolic band with as many electrons and the same conductivity or Seebeck coefficient.", "The values without an axis are for grains of all orientations side by side. In so low a symmetry the axes are the conductivity's principal ones, which are found anew at each doping and temperature.", "While one sign of carrier conducts, the coefficient depends on how the relaxation time changes with energy, and not on its length. The second set of values has scattering in proportion to the density of states, which in doped crystals missed measurements by more, nearly always falling short, and sometimes had the wrong sign.", "The highest power factor is sought among the dopings of 10¹⁷ to 10²¹ per cm³ that give the coefficient the carriers' own sign, and leave the Fermi level within 0.5 eV of the gap.", "Doping only moves the Fermi level in the static crystal's bands, which is crude at 10²¹ per cm³. Phonon drag and polarons are left out, and whether the crystal can be so doped or so heated isn't calculated.", "The remaining notes are on the crystal's structure and ground state.", "r²SCAN puts Cu's and Ag's filled d levels too high, so such a compound's gap is typically 0.6 to 1.1 eV too narrow, and can close."], "caution": "Some of these results are doubtful; see the notes after them.", "structure": {"cell": {"a": 11.923, "b": 5.751, "c": 5.847, "beta": 118.53}, "sites": [["Ag", "4c", 0.1339, 0, 0.871], ["Al", "4c", 0.127, 0.5177, 0.3822], ["Se", "2a", 0, 0.2957, 0], ["S", "2b", 0, 0.7198, 0.5], ["S", "4c", 0.2508, 0.267, 0.7026]], "relaxed_in": "r²SCAN", "starting_structure": "a calculated one from the Open Quantum Materials Database"}, "values": {"net_doping_per_cm3": [1e+18, 1e+19, 1e+20, 1e+21], "seebeck_coefficient_microvolt_per_K": {"300 K": [-302, -127, -33, null], "600 K": [-392, -203, -66, null], "900 K": [-447, -254, -96, null]}, "seebeck_coefficient_with_scattering_by_density_of_states_microvolt_per_K": {"300 K": [-253, -91, -16, null], "600 K": [-341, -156, -34, null], "900 K": [-392, -202, -53, null]}, "seebeck_coefficient_by_axis_microvolt_per_K": {"best conducting": {"300 K": [-302, -127, -33, null], "600 K": [-392, -203, -65, null], "900 K": [-446, -253, -95, null]}, "second": {"300 K": [-302, -128, -34, null], "600 K": [-393, -204, -66, null], "900 K": [-447, -254, -96, null]}, "third": {"300 K": [-303, -128, -34, null], "600 K": [-393, -204, -66, null], "900 K": [-447, -254, -96, null]}}, "conductivity_over_relaxation_time_1e18_per_ohm_m_s": {"300 K": [0.12, 1.2, 10, null], "600 K": [0.12, 1.1, 10, null], "900 K": [0.11, 1.1, 9.7, null]}, "conductivity_over_relaxation_time_by_axis_1e18_per_ohm_m_s": {"best conducting": {"300 K": [0.13, 1.3, 11, null], "600 K": [0.12, 1.2, 10, null], "900 K": [0.12, 1.2, 10, null]}, "second": {"300 K": [0.12, 1.2, 10, null], "600 K": [0.11, 1.1, 9.8, null], "900 K": [0.11, 1.1, 9.6, null]}, "third": {"300 K": [0.12, 1.1, 9.8, null], "600 K": [0.11, 1.1, 9.7, null], "900 K": [0.11, 1.1, 9.4, null]}}, "fermi_level_above_the_conduction_band_bottom_eV": {"300 K": [-0.02, 0.06, 0.31, null], "600 K": [-0.1, 0.03, 0.31, null], "900 K": [-0.21, -0.02, 0.29, null]}, "conductivity_mass_in_electron_masses": {"300 K": [0.23, 0.24, 0.28, null], "600 K": [0.24, 0.25, 0.28, null], "900 K": [0.25, 0.26, 0.29, null]}, "seebeck_mass_in_electron_masses": {"300 K": [0.22, 0.23, 0.24, null], "600 K": [0.23, 0.23, 0.24, null], "900 K": [0.23, 0.23, 0.25, null]}, "highest_power_factor_over_relaxation_time_1e10_W_per_m_K2_s": {"300 K": 1.9, "600 K": 5.3, "900 K": 9.5}, "doping_at_that_power_factor_per_cm3": {"300 K": 1e+19, "600 K": 3e+19, "900 K": 5e+19}, "seebeck_coefficient_at_that_power_factor_microvolt_per_K": {"300 K": -130, "600 K": -135, "900 K": -138}, "gap_of_these_bands_eV": 2.89}, "ground_state": {"method": "r²SCAN", "program": "dft", "energy_above_hull_meV_per_atom": 3, "magnetic_order": "none"}, "notes_on_the_results": {"notes": ["The bands are r²SCAN's, corrected by a fit to HSE06's own levels at 55 k-points. Near the edges the fit misses a point that is left out of it by about 3 meV, on average.", "The bands have a gap of 2.89 eV, against a gap of 2.28 eV in r²SCAN with spin–orbit coupling.", "Within 0.3 eV of their bottom, the conduction bands have minima at Γ (one valley).", "A null Seebeck coefficient at one doping is where the Fermi level would lie over 0.5 eV beyond the gap, which wasn't calculated."], "on_the_method": {"known_error": "In our only tests with gaps over 1 eV in r²SCAN, on three oxides and TiCoSb, whose gaps reach 2.2 eV, it fell short of all 14 measured coefficients, typically by a third."}}, "run_times": {"this_property": ["r²SCAN+SOC single point with band energies, 6 runs (8 atoms, 60 k-points): from 10 s (bands at 19 k-points) to 47 s (bands at 123 k-points) on 16 vCPUs (AMD EPYC), summing to 2.2 min.", "Gaussian-process model of a hybrid's correction to the bands, 3 runs: 2 s each on 4 vCPUs (AMD EPYC), summing to 6 s.", "HSE06+SOC single point with band energies, 2 runs (8 atoms, 3×3×3 k-mesh, light settings): 1.9 min (bands at 20 k-points) and 2.5 min (bands at 25 k-points) on 16 vCPUs (AMD EPYC).", "BoltzTraP2, band interpolation and Boltzmann transport (8 atoms, 14 bands, 342 irreducible k-points): 7 s on 4 vCPUs (AMD EPYC).", "BoltzTraP2, band interpolation and search for valleys (8 atoms, 14 bands, 342 irreducible k-points): 4 s on 4 vCPUs (AMD EPYC).", "Together these used 1.8 vCPU-hours."]}}